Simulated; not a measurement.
{"formula": "Y2C3", "space_group": "I-43d", "property": "dilute substitutional solute", "of": {"solute": "O", "on_the_site_of": "C"}, "method": {"name": "r²SCAN supercell, relaxed in a fixed cell and corrected for its strain", "program": "dft", "known_error": "In pure non-magnetic metals, plain r²SCAN missed 22 measured heats of solution by 0.13 eV on average and up to 0.5, 32 changes of volume by 0.6 Å³ and up to 3.8, with transition metals' the worst, and 18 bindings with a vacancy by 0.07 eV and up to 0.2, and all three heats at saturation were 0.3 to 0.7 eV too high; no compound was checked."}, "notes": ["One atom of O took the place of one of C in a supercell of 80 atoms that repeats every 11.7 Å, and the atoms were relaxed in the fixed cell.", "Only the kinds of vacancy beside the solute were calculated, and the host's commonest may be another."], "caution": "Some of these results are doubtful; see the notes after them.", "values": {"replaces": "C", "heat_of_solution_from_its_element_eV": -3.11, "chemical_potential_of_the_replaced_atom_for_that_heat_from_its_element_eV": -0.32, "heat_of_solution_at_saturation_eV": 3.03, "change_of_volume_Å3_per_solute_atom": -1.5, "strongest_binding_with_a_neighbouring_vacancy_eV": 2.43, "that_vacancy_is_of": "C"}, "structure": {"cell": {"a": 8.243}, "sites": [["Y", "16c", 0.0501, 0.0501, 0.0501], ["C", "24d", 0.2944, 0, 0.25]], "relaxed_in": "r²SCAN", "starting_structure": "a calculated one from the Materials Project"}, "ground_state": {"method": "r²SCAN", "program": "dft", "energy_above_hull_meV_per_atom": 70, "magnetic_order": "none"}, "notes_on_the_results": {"notes": ["Its heat of solution on C is −3.11 eV, counted from O₂ molecules, so dissolving it gives off heat. By these energies the host lies above a mixture of other phases, and so can't grow in equilibrium. The conditions that those would set stand in for its growth, with a chemical potential, counted from the element at 0 K, of −0.32 eV for C. At saturation the heat on C is 3.03 eV, with chemical potentials, counted from the elements at 0 K, of −6.14 eV for O and −0.32 eV for C, in equilibrium with solid Y₃C₄ from the Materials Project, solid Y₄C₇ from the Materials Project and solid Y₂CO from Alexandria. That heat depends on how stable solid Y₂CO really is, for which only a predicted structure was used. The higher the heat at saturation, the less dissolves there. The other elements' sites weren't calculated, and may be cheaper. The host lies 70 meV per atom above its competing phases of other formulas, and is taken as level with them for the chemical potentials, which is a convention: setting them by the host and some of those phases could move a heat by many times that much.", "Relaxing moves the nearest atom, C, by 0.12 Å inwards. The O ends 0.51 Å off the site, and as nearest neighbours has 1 C at 1.48 Å. By the cell's stress and the host's bulk modulus, each atom of O would shrink the crystal by 1.5 Å³, or 10% of a mean atom's volume. The solute is set against the supercell relaxed without it, which lies 0.06 eV under the undistorted crystal. This state has no moments, and no run started with one on the solute.", "Its binding energy with a vacancy of C at 1.33 Å is 2.43 eV, so they attract. There the O, which is on C, moves 0.27 Å away from the empty site. That is counted from the solute and the vacancy in cells of their own, with every cell corrected for its strain. Each cell is also set against the host as that relaxes once the cell's defects are undone. Against the undistorted host, the binding of 2.43 eV would be 2.51 eV.", "A vacancy of C at 1.33 Å gains 2.43 eV beside the O, and alone takes only 0.36 eV in the growth for which the heat of solution is given. So by these energies the O would make its own vacancy, and dissolve more cheaply than the heat of solution says, which is for the lone atom.", "No site between the atoms was calculated. Each cell was relaxed again after the O, or a lone vacancy's neighbour, had been pushed 0.3 Å off its place, so that no symmetry could hold it. That lowered the cell's energy by 0.08 eV for the lone O on C and 0.03 eV for the pair with a vacancy of C at 1.33 Å, and the results above are for those forms. A lower form may still have been missed. Zero-point motion and the entropy of vibrations are left out."]}, "run_times": {"this_property": ["Choice of a supercell: 3 s on 16 vCPUs (AMD EPYC).", "r²SCAN single point (20 atoms, 500 k-points): 27 s on 4 vCPUs (AMD EPYC).", "r²SCAN single point, 2 runs (5×5×5 k-mesh): 2.4 min (79 atoms) and 2.8 min (80 atoms) on 16 vCPUs (AMD EPYC).", "r²SCAN single point, 2 runs (20 atoms, 500 k-points): 39 to 48 s each on 4 vCPUs (Intel Xeon).", "r²SCAN single point, 6 runs (5×5×5 k-mesh): from 2.0 min to 4.1 min (both of those: 80 atoms) on 16 vCPUs, summing to 17 min.", "r²SCAN single point, 2 runs (80 atoms, 5×5×5 k-mesh): 7 to 9 s each on one H100 GPU.", "r²SCAN relaxation in a fixed cell, 2 runs (80 atoms, 16 k-points): 6 s (9 steps) and 6 s (10 steps) on one H100 GPU.", "r²SCAN relaxation in a fixed cell, 7 runs (16 k-points): from 47 s (80 atoms, 6 steps) to 70 s (79 atoms, 8 steps) on 16 vCPUs (AMD EPYC), summing to 6.9 min.", "r²SCAN relaxation in a fixed cell, 2 runs (16 k-points): 58 s (80 atoms, 6 steps) and 96 s (79 atoms, 11 steps) on 16 vCPUs (AMD EPYC).", "Together these used 8.6 vCPU-hours and 28 s of an H100.", "Its runs, timed or not, include those on the perfect crystal, but not any shared ones behind its elements' energies and its competing phases."]}}